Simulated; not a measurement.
{"formula": "Ba3Ge2Bi2", "space_group": "Immm", "property": "relaxed structure and formation energy", "method": {"name": "r²SCAN+rVV10", "program": "dft"}, "notes": ["A learned potential took the relaxation's first steps, and DFT finished it. No distortion of lower symmetry was looked for, except any that an order of spins or orbitals brings, so the crystal may be unstable against one.", "The values with spin–orbit coupling rest on a further run, with no atom moved. All the others leave it out.", "The hull is built from a list of measured and predicted phases of these elements, in the same method. Most of those were relaxed by a learned potential and then loosely by DFT, which in a few left the potential's cell as it was.", "Without spin–orbit coupling, which lowers free atoms of Tl, Pb, Bi and Po, the cohesive energy is too high.", "The states at the Fermi level are averaged over about 0.1 eV.", "A label such as Ba1 counts that element's sites, in the structure's order.", "The formation energy is relative to bcc Ba, diamond Ge and rhombohedral Bi.", "Our list of phases has no other structure of this formula, so none was compared."], "structure": {"cell": {"a": 4.982, "b": 5.151, "c": 19.991}, "sites": [["Ba", "2a", 0, 0, 0], ["Ba", "4j", 0.5, 0, 0.3219], ["Ge", "4i", 0, 0, 0.436], ["Bi", "4j", 0.5, 0, 0.138]], "relaxed_in": "r²SCAN+rVV10", "before_relaxation": {"source": "a calculated one from the Alexandria database", "space_group": "Immm", "cell": {"a": 5.054, "b": 5.148, "c": 20.451}, "sites": [["Ba", "2a", 0, 0, 0], ["Ba", "4j", 0.5, 0, 0.3222], ["Ge", "4i", 0, 0, 0.4359], ["Bi", "4j", 0.5, 0, 0.1386]]}}, "values": {"formation_energy_eV_per_atom": -0.77, "energy_above_hull_meV_per_atom": 138, "cohesive_energy_eV_per_atom": 3.61, "band_gap_eV": 0.0, "states_at_fermi_level_per_eV_per_atom": 0.42, "unenhanced_sommerfeld_coefficient_mJ_per_K2_per_mol_of_atoms": 1.0, "density_g_per_cm3": 6.31, "volume_Å3_per_atom": 36.64, "magnetic_order": "none", "formation_energy_with_spin_orbit_eV_per_atom": -0.768, "band_gap_with_spin_orbit_eV": 0.0, "states_at_fermi_level_with_spin_orbit_per_eV_per_atom": 0.44, "dimensions_of_bonding": 3, "is_polar": false, "nearest_neighbours_Å": {"Ge–Ge": 2.56, "Ge–Bi": 2.97, "Ba–Ge": 3.38, "Ba–Bi": 3.67}, "neighbours": {"Ba1": "4 Bi at 3.72 Å, 8 Ge at 3.80 Å and 4 Ba at 4.39 Å", "Ba2": "2 Ge at 3.38 Å, 5 Bi (4 at 3.67 and 1 at 3.68 Å) and 2 Ba at 4.39 Å", "Ge": "1 Ge at 2.56 Å, 2 Bi at 2.97 Å and 6 Ba (2 at 3.38 and 4 at 3.80 Å)", "Bi": "2 Ge at 2.97 Å (120° apart) and 7 Ba (4 at 3.67, 1 at 3.68 and 2 at 3.72 Å)"}, "lowest_mixture_of_other_formulas": [{"formula": "Ba11Bi10", "space_group": "Immm", "share_of_atoms": 0.462, "formation_energy_eV_per_atom": -1.142, "structure_is_by_analogy": true}, {"formula": "BaGe2", "space_group": "Pnma", "share_of_atoms": 0.429, "formation_energy_eV_per_atom": -0.644, "structure_is_from": "the Materials Project"}, {"formula": "Ba2Bi3", "space_group": "Immm", "share_of_atoms": 0.11, "formation_energy_eV_per_atom": -0.952, "structure_is_from": "the Materials Project"}], "energy_above_that_mixture_meV_per_atom": 138}, "notes_on_the_results": {"notes": ["No lower state came from starting with parallel or opposed spins."], "on_the_method": {"known_error": "On compounds with a large volume per atom in our tests, it missed measured formation enthalpies by 0.06 eV per atom and volumes by 1.7% on average. Its competing phases and elements may have used any of our builds. Put on one zero, their energies agreed within 0.13 meV per atom in nine of ten, but about one magnetic run in fifty ended in another state."}}, "run_times": {"relaxation_and_ground_state": ["The learned potential PET-MAD, first guess at the structure, which DFT may not use (7 atoms): 14 s on 4 vCPUs (Intel Xeon).", "r²SCAN+rVV10 single point, 8 runs (7 atoms): from 5 s (147 k-points, light settings) to 22 s (147 k-points, spin-polarised, light settings) on 4 vCPUs, summing to 93 s.", "r²SCAN+rVV10 single point, 4 runs (14 atoms, spin-polarised, light settings): from 11 s to 17 s (both of those: 64 k-points) on 16 vCPUs (AMD EPYC), summing to 54 s.", "r²SCAN+rVV10 relaxation, 2 runs (7 atoms): 9 s (144 k-points, 6 steps) and 29 s (392 k-points, 8 steps) on 16 vCPUs (AMD EPYC).", "r²SCAN+rVV10 single point with band energies (7 atoms, 160 k-points, bands at 157 k-points): 11 s on 16 vCPUs (AMD EPYC).", "r²SCAN+rVV10 single point with density of states (7 atoms, 64 k-points, 512-point k-mesh for the density of states): 8 s on 16 vCPUs (AMD EPYC).", "r²SCAN+rVV10+SOC single point with density of states (7 atoms, 64 k-points, 512-point k-mesh for the density of states): 14 s on 16 vCPUs (AMD EPYC).", "Together these used 40 vCPU-minutes."]}}